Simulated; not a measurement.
{"formula": "ScNiCuSi2", "space_group": "I-4m2", "property": "optical response and colour of a metal", "method": {"name": "r²SCAN", "program": "dft", "known_error": "In our tests on 21 metals, its reflectance near 633 nm missed the measured one by 4 percentage points in the median, but by 19 to 28 in copper, TiN and AuAl₂, and in an earlier test by 38 in VN."}, "notes": ["The spectrum is that of independent particles, without local fields or spin–orbit coupling. The free electrons' damping isn't calculated, but taken as 0.1 eV. The transitions between bands are smeared by 0.1 eV, and their lifetimes, which would smooth peaks and dips, are left out.", "A reflectance is a flat surface's at normal incidence, and the colour is that of its mirror reflection in daylight. They and ε are means over polarisations. The film is free-standing and has that mean ε, and the sunlight is AM1.5G. The sphere is far smaller than the wavelength, and a value for a range is a mean over photon energy. The dip is the lowest clear local minimum from 390 to 750 nm, and its place is only rough.", "r²SCAN puts the filled d bands of Cu too high, so any transitions from them begin too low, in a true metal by some tenths of an eV.", "The lowest plasmon is taken as the first energy at which ε₁ rises through zero with an ε₂ under 2, or under 5 if that zero is sharp. The strongest peak of energy loss can lie far higher. Over 8 eV ε₁ often grazes zero, so the plasmon can be many eV wide, and another zero could have counted. Its energy hasn't been tested against measurement."], "values": {"unscreened_plasma_energy_of_free_electrons_eV": 5.26, "least_unscreened_plasma_energy_over_polarisations_eV": 4.71, "polarisation_of_plasmon_and_onset": "along c", "lowest_plasmon_eV": 17.7, "interband_onset_eV": null, "reflectance_percent": {"450 nm": 44, "550 nm": 43, "633 nm": 45, "650 nm": 45}, "permittivity_at_633_nm": {"ε1": 1.6, "ε2": 13}, "dip_in_reflectance": {"wavelength_nm": 500, "reflectance_percent": 42}, "interband_ε2": {"0.5 eV": 34, "0.75 eV": 38, "1 eV": 24, "1.25 eV": 17, "1.5 eV": 13, "2 eV": 13, "3 eV": 14, "5 eV": 9.7}, "colour_CIELAB": {"L*": 72, "a*": 2, "b*": 0, "C*": 2}, "sunlight_absorbed_by_an_opaque_piece_percent": 44, "daylight_through_a_10_nm_film_percent": 33, "width_of_hyperbolic_range_eV": 0.0, "absorption_of_a_small_sphere_in_water_um2_per_um3": {"400 to 700 nm": 16, "700 to 1350 nm": 8.0}, "mean_interband_ε2_from_800_to_2500_nm": 25}, "structure": {"cell": {"a": 3.789, "c": 9.799}, "sites": [["Sc", "2a", 0, 0, 0], ["Ni", "2c", 0, 0.5, 0.25], ["Cu", "2d", 0, 0.5, 0.75], ["Si", "4e", 0, 0, 0.3829]], "relaxed_in": "r²SCAN", "starting_structure": "a calculated one from the Alexandria database"}, "ground_state": {"method": "r²SCAN", "program": "dft", "energy_above_hull_meV_per_atom": 3, "magnetic_order": "none"}, "notes_on_the_results": {"notes": ["The free electrons' plasma energy is 5.26 eV (4.7 across c and 6.2 along c). The plasmon is given for light polarised along c, where the crystal conducts best. That polarisation's ε₁ first rises through zero at 1.82 eV, but with an ε₂ of 8.9 that is too damped to count as a plasmon. The lowest zero that is sharp, or has little loss, is the plasmon at 17.70 eV.", "Up to 8 eV, the mean ε₂ of the transitions between bands has local peaks of 37 at 0.7 eV and 11 at 5.6 eV. For light polarised along c, the ε₂ of the transitions between bands is already over 1 at 0.3 eV, the lowest energy that is looked at, so no onset is given. A clear window, in which it stays under 1 just above the plasmon, is looked for only where the plasmon lies under 5 eV.", "At 633 nm, depending on the polarisation, it reflects 47% across c and 41% along c, a contrast of 6 points.", "Between 0.5 and 5 eV, a small sphere of it in water absorbs with its most prominent peak at 4.16 eV, where its cross-section for each volume is 45 μm² per μm³ and ε is 0.08 + 7.9i for the polarisation that absorbs most. The sphere's plasmon needs ε₁ near −3.5 and a small ε₂.", "From 3.30 eV to 4.14 eV, ε₁ is negative for one polarisation and positive for another, and that is the widest of several such stretches. But to count as hyperbolic it has to be larger in size than ε₂ in both, and no such range is 0.05 eV wide. Within that stretch it comes nearest at 3.78 eV, where ε is −1.2 + 9.8i across c and 1.2 + 9.7i along c."]}, "run_times": {"this_property": ["r²SCAN single point with independent-particle optics (5 atoms, 864 k-points, 62 bands, k·p interpolation between the k-points): 51 s on 4 vCPUs (AMD EPYC)."]}}